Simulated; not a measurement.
{"formula": "ReCl3", "space_group": "R-3m", "property": "relaxed structure and ground state", "method": {"name": "optB86b-vdW", "program": "VASP 6.6.1", "in_general": "The crystal is relaxed with density functional theory in VASP, a plane-wave PAW code, using optB86b-vdW, a nonlocal van der Waals functional, with spin. DFT starts from a learned potential's guess (PET-MAD or PET-OMat) where that lies near the starting structure, and from the starting structure too where the guess goes far. A few collinear magnetic orders are tried wherever a moment survives, and the relaxation keeps the starting symmetry unless such an order lowers it. All this is at 0 K, for perfectly ordered crystals, without zero-point energy, spin–orbit coupling or a Hubbard U. VASP gives the energies, forces and stresses, and our own optimiser moves the atoms and the cell, with the stress corrected for the finite cutoff."}, "values": {"volume_Å3_per_atom": 25.48, "density_g_per_cm3": 4.77, "formation_energy_eV_per_atom": -0.859, "band_gap_eV": 0.89, "least_direct_gap_eV": 0.93, "magnetic_order": "none"}, "structure": {"cell": {"a": 10.228, "c": 20.247}, "sites": [["Re", "18h", 0.0792, 0.9208, 0.274], ["Cl", "18h", 0.1056, 0.8944, 0.1647], ["Cl", "18h", 0.1057, 0.8943, 0.3893], ["Cl", "18h", 0.1571, 0.8429, 0.7235]], "relaxed_in": "optB86b-vdW", "starting_structure": "a measured one from the Crystallography Open Database", "before_relaxation": {"space_group": "R-3m", "cell": {"a": 10.33, "c": 20.36}, "sites": [["Re", "18h", 0.0803, 0.9197, 0.2738], ["Cl", "18h", 0.0957, 0.9043, 0.1622], ["Cl", "18h", 0.1041, 0.8959, 0.3898], ["Cl", "18h", 0.1585, 0.8415, 0.7213]]}}, "measured": ["Measured at an unlisted temperature: a = 10.330 Å and c = 20.360 Å (Cotton and Mague, Inorganic Chemistry 3, 1402, 1964; COD 4343759). The relaxed volume is 2.5% smaller. In the measured cell, the relaxed fractional coordinates put every atom within 0.19 Å of its measured place."], "notes_on_the_results": {"notes": ["Relaxed ReCl₃: space group R-3m, 24 atoms in the primitive cell, 25.48 Å³ per atom, 4.77 g/cm³", "Neighbours: Re has 5 Cl at 2.26 to 2.63 Å and 2 Re at 2.43 Å. Cl1 has 1 Re at 2.26 Å. Cl2 has 2 Re at 2.38 and 2.63 Å (103° apart). Cl3 has 2 Re at 2.41 Å (61° apart).", "The strongest bonds, judged by their lengths, form layers, and the shortest contact between those is Cl–Cl at 3.49 Å.", "DFT ends in this structure both from the starting structure and from a learned potential's guess.", "Formation energy: −0.859 eV per atom, from hcp Re (space group P6_3/mmc) and Cl₂ molecules.", "Magnetism: no moments. No lower state came from starting with parallel or opposed spins.", "Band gap (optB86b-vdW): 0.89 eV, indirect, from a point near k = (0.33, 0.33, 0.33) to the zone-boundary point k = (0, 0, 1.5). The least direct gap is 0.93 eV, at a point near k = (0.22, 0.56, 0.44). Here k is in the reciprocal axes of the conventional cell."]}, "run_times": {"this_calculation": ["VASP, optB86b-vdW single point, 6 runs (24 atoms): from 64 s (3×3×3 k-mesh, light settings) to 3.4 min (4×4×4 k-mesh) on 32 vCPUs, summing to 14 min.", "The learned potential PET-OMat, finite-difference Hessian to precondition DFT's relaxation, 4 runs (24 atoms): 9 to 11 s each on 4 vCPUs (AMD EPYC), summing to 41 s.", "VASP, optB86b-vdW relaxation, 4 runs (24 atoms): from 4.9 min (3×3×3 k-mesh, 3 steps) to 12 min (9 k-points, 7 steps) on 32 vCPUs, summing to 30 min.", "VASP, optB86b-vdW single point with band energies (24 atoms, 50 k-points, bands at 101 k-points): 6.1 min on 32 vCPUs (Intel Xeon).", "Together these used 27 vCPU-hours."]}}